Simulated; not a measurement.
{"material": "amorphous La₂O₃", "defect": "interstitial Li", "method": "These results are calculated by density functional theory, in the hybrid HSE06 unless a key names another functional. The film is modelled by 6 periodic cells, with no surface, which were chosen from 9 for a low energy and a wide gap. First the learned potential PET-MAD-S 1.6 quenched them from the melt at about 400 K/ps, with springs to keep hot anions from pairing. r²SCAN then aged each by keeping whichever of over 100 local disturbances lowered it, and r²SCAN+rVV10 relaxed it to zero stress. Plain r²SCAN then relaxed its atoms once more. Each site is a random hollow of a cell. The film only relaxes about the defect, and isn't melted or annealed with it, so an impurity that was there during growth may be bonded otherwise. The search can move the defect by a bond or more, and to another place at each charge. Our plane-wave PAW DFT code relaxed each charge at fixed volume and spin, first in r²SCAN (500 eV) from distorted starts and from the neighbouring charges' structures, and then in HSE06 (450 eV) from the best of those, at Γ. Spin–orbit coupling and zero-point motion are left out. Charged cells have Kumagai and Oba's correction, and vertical levels that of Gake et al., both in our own code, with the film's dielectric constants from perturbation theory in r²SCAN, at Γ in one to three of its cells.", "known_error": "In our tests, mostly on vacancies, H and main-group guests in oxides and nitrides, a site's thermodynamic level in HSE06 moved by 0.05 eV in VASP at the same structures (root mean square), by 0.2 in a cell four times as large, and by 0.2 with 60% more starts, which moved a mean of six sites by 0.1. Most hardly moved, and a few by 1 eV or more. Those starts moved HSE06's vertical levels by 0.4 eV, and formation energies in both HSE06 and r²SCAN by 0.2, apart from two sites in Si₃N₄. Where we compared them, HSE06's gaps of such cells lay from about 1.5 eV under measured ones (SiO₂ and AlN) to about 1 over (Nb₂O₅), so whether a level near an edge is in a real film's gap isn't settled.", "check_against_measurements": "In HSE06, eleven vertical levels in amorphous oxides were 0.9 eV from measured absorption, photoemission and detrapping energies (root mean square), which misses our bar of 0.6, though an absorption also has the attraction that these leave out. The error in a change was 1.2 eV, against 2.1 for predicting none. HSE06's thermodynamic levels in two silicate glasses failed against redox potentials in melts: under 80% of pairs were in order, and changes were worse than predicting none. A melt compensates each charge and these cells don't, and the errors follow the defect's charge, by about 1 eV for each unit.", "definitions": "A level is the Fermi level at which two relaxed charges are equal in energy, whatever barrier lies between them. A vertical level keeps the atoms of its first charge, and has no attraction between electron and hole. Each method's edges are its own highest filled and lowest empty levels of the same cell with nothing added. They can be tail states, and they and the film's own traps can lie on the miscoordinated atoms that a fast quench leaves. U is the level at which a charge gains an electron less that at which it loses one. It is given only at sites where every carrier is on or beside the defect, and the spin on the Li changes in both steps with no bond between anions made or broken, so its mean needn't be the difference of the mean levels. A carrier counts as spread if under about half of it lies in a sphere of 15 atoms' volume. So small a cell can't hold a shallow, hydrogen-like state. A state with no unpaired electron is spin-restricted. Each method has its own state of each charge, which is the lowest that it found, except that one with a spread carrier has to be 0.7 eV lower to count, and one with a carrier trapped elsewhere 0.5 eV. Charges that weren't tried can be lower, as the film itself can trap further carriers. A bond is any contact within 0.45 Å of the covalent radii's sum that no third atom bridges at over 80°. Formation energies have the Fermi level at the method's own valence edge, and exchange atoms with bcc Li. They leave out what the glass itself gained, where undoing the defect shows a gain. If the Li held all the change, its formal valence would be the charge. An atom's spin or share is that in its Voronoi cell.", "charges_tried": ["+1", "0"], "site": "4 of 6", "place_angstrom": [5.56, 0.61, 10.97], "the_host_cells_atoms_by_number_of_bonds_in_r2scan": {"La": {"5": 1, "6": 29, "7": 12}, "O": {"3": 2, "4": 48, "5": 13}}, "structure_before_relaxing_made_from_the_r2scan_host": {"lattice_angstrom": [[11.757, 0.444, 0.135], [0.454, 12.668, -0.64], [0.139, -0.635, 12.331]], "positions_angstrom": {"La1": [8.71, 5.43, 1.19], "La2": [9.55, 11.95, 7.87], "La3": [7.86, 2.36, 2.75], "La4": [1.95, 3.36, 6.98], "La5": [11.93, 8.4, 2.04], "La6": [4.25, 1.99, 0.21], "La7": [7.84, 1.66, 11.31], "La8": [10.74, 0.7, 5.07], "La9": [5.92, 7.7, 11.26], "La10": [7.96, 8.59, 8.49], "La11": [1.58, 0.22, 9.69], "La12": [5.89, 8.88, 5.01], "La13": [4.77, 3.44, 4.09], "La14": [8.48, 4.96, 9.33], "La15": [11.64, 6.86, 7.69], "La16": [9.58, 9.23, 5.08], "La17": [0.75, 4.05, 10.49], "La18": [1.77, 1.39, 3.23], "La19": [6.97, 2.6, 7.31], "La20": [8.02, 5.66, 5.15], "La21": [7.64, 12.29, 4.85], "La22": [10.27, 7.35, 11.23], "La23": [2.16, 4.77, 1.53], "La24": [5.25, -0.96, 9.1], "La25": [11.74, 10.65, 10.45], "La26": [5.3, 6.48, 2.18], "La27": [1.14, 10.42, 6.13], "La28": [3.4, 10.69, 11.77], "La29": [4.45, 4.34, 10.56], "La30": [5.99, 12.09, 1.92], "La31": [3.02, 10.23, 2.89], "La32": [3.41, 8.79, 8.27], "La33": [8.03, 10.83, 11.3], "La34": [2.44, 7.03, 4.78], "La35": [10.4, 11.67, 1.53], "La36": [8.1, 8.89, 1.88], "La37": [10.56, 2.59, 7.92], "La38": [-0.41, 4.47, 4.18], "La39": [3.42, 0.09, 6.18], "La40": [2.16, 7.85, -0.99], "La41": [11.33, 1.46, 12.9], "La42": [5.42, 6.02, 7.64], "O43": [1.22, 5.28, 5.9], "O44": [2.26, 9.37, 10.19], "O45": [12.27, 3.6, 2.28], "O46": [11.42, 0.79, 2.72], "O47": [8.13, 8.54, 11.21], "O48": [9.83, 7.42, 1.35], "O49": [8.14, 11.16, 1.25], "O50": [3.04, 2.19, 5.17], "O51": [7.15, 7.37, 3.6], "O52": [9.23, 4.46, 3.45], "O53": [9.61, 6.99, 8.87], "O54": [2.68, 3.68, -0.59], "O55": [0.21, 11.49, 8.22], "O56": [11.57, 2.82, 5.55], "O57": [4.14, 5.89, 12.44], "O58": [7.67, 10.12, 3.98], "O59": [8.8, 4.18, 7.06], "O60": [11.78, 2.26, 10.63], "O61": [3.45, 11.12, 7.32], "O62": [9.78, 4.99, 11.3], "O63": [6.14, 4.03, 8.84], "O64": [3.19, -0.22, 2.12], "O65": [0.87, 6.11, 3.08], "O66": [4.05, 6.95, 9.64], "O67": [11.14, 9.86, 0.01], "O68": [1.39, 9.01, 4.0], "O69": [4.2, 7.62, 6.37], "O70": [7.09, 7.39, 6.56], "O71": [13.69, 14.31, 7.12], "O72": [5.5, 10.52, 0.1], "O73": [5.76, 9.51, 9.17], "O74": [6.49, 4.34, 2.66], "O75": [6.12, 1.35, 4.09], "O76": [7.22, -0.28, 10.12], "O77": [0.99, 5.61, 12.44], "O78": [6.4, 1.03, 0.96], "O79": [5.87, 2.76, 11.55], "O80": [8.88, 1.02, 6.71], "O81": [3.78, -0.25, 10.81], "O82": [12.29, 7.08, 9.96], "O83": [5.61, 0.5, 7.2], "O84": [6.84, 6.63, 9.42], "O85": [1.34, 8.31, 6.98], "O86": [6.98, 7.05, 0.62], "O87": [3.42, 2.74, 2.22], "O88": [8.81, 0.43, 3.86], "O89": [9.71, -0.54, 12.38], "O90": [10.12, 6.95, 5.48], "O91": [10.69, 11.2, 5.74], "O92": [6.01, 4.39, 5.95], "O93": [0.95, -0.69, 11.87], "O94": [3.63, 5.39, 3.43], "O95": [8.66, 2.35, 9.26], "O96": [4.29, 8.31, 3.43], "O97": [7.96, 10.53, 6.83], "O98": [9.0, 3.03, 0.78], "O99": [5.02, 11.23, 4.12], "O100": [2.27, 9.46, 0.83], "O101": [10.22, 9.7, 2.94], "O102": [9.67, 10.15, 9.38], "O103": [11.62, 4.51, 8.41], "O104": [2.73, 4.11, 9.02], "O105": [1.92, 11.98, 4.32], "Li106": [5.56, 0.61, 10.97]}}, "gap_in_hse06_ev": 4.81, "gap_in_r2scan_ev": 3.78, "levels": [{"charges": "+1/0", "above_valence_edge_in_hse06_ev": 4.03, "below_conduction_edge_in_hse06_ev": 0.78, "above_valence_edge_in_r2scan_ev": 3.38}], "vertical_levels": [{"from_charge": "0", "to_charge": "+1", "above_valence_edge_in_hse06_ev": 2.46, "below_conduction_edge_in_hse06_ev": 2.36}], "states_in_hse06": [{"charge": "+1", "unpaired_electrons": 0, "lowest_of_the_charges_tried_at_fermi_levels": "below 4.03 eV", "formation_energy_in_r2scan_ev": -3.16, "correction_included_in_hse06_ev": 0.1, "bonds_of_the_added_Li": "O at 1.87, O at 1.89, O at 2.00 Å", "other_minima": [{"uncorrected_energy_over_this_in_hse06_ev": 0.11, "unpaired_electrons": 0}], "unpaired_electrons_tried_in_either_method": [0], "starts": {"HSE06": 2, "r²SCAN": 13}, "largest_force_ev_per_angstrom": 0.009, "relaxed_positions_of_atoms_that_moved_over_0.15_angstrom": {"La2": [9.55, 12.13, 7.89], "La3": [7.73, 2.22, 2.57], "La7": [7.81, 1.97, 11.04], "La14": [8.54, 5.08, 9.18], "La17": [0.43, 4.06, 10.69], "La19": [7.25, 2.63, 7.07], "La20": [8.08, 5.82, 5.12], "La29": [4.46, 4.47, 10.74], "La37": [10.77, 2.64, 7.79], "La42": [5.24, 5.75, 7.72], "O52": [9.25, 4.7, 3.4], "O54": [2.67, 3.82, -0.73], "O57": [3.99, 5.86, 12.57], "O59": [8.98, 4.25, 7.03], "O60": [11.82, 2.24, 10.79], "O63": [6.46, 3.77, 8.9], "O69": [4.39, 7.54, 6.46], "O70": [7.67, 7.94, 6.25], "O72": [5.38, 10.42, 0.19], "O76": [7.19, -0.08, 10.23], "O80": [8.94, 1.01, 6.56], "O83": [5.27, 1.04, 7.53], "O84": [6.83, 6.65, 9.19], "O90": [10.27, 6.88, 5.38], "O92": [6.15, 4.45, 5.92], "O95": [8.92, 2.12, 9.06], "O97": [7.63, 11.03, 6.96], "O102": [9.6, 10.3, 9.35], "O103": [11.84, 4.52, 8.48], "O104": [3.7, 4.07, 8.42], "Li106": [4.87, 2.62, 8.5]}}, {"charge": "0", "unpaired_electrons": 1, "carriers": "on or beside the defect", "lowest_of_the_charges_tried_at_fermi_levels": "above 4.03 eV", "formation_energy_in_r2scan_ev": 0.22, "bonds_of_the_added_Li": "O at 1.81, O at 1.86, La at 3.73 Å", "atoms_with_most_spin": [{"atom": "Li106", "spin": 0.39}, {"atom": "La39", "spin": 0.12, "from_the_added_atom_angstrom": 3.7, "bonds": "O at 2.32, O at 2.32, O at 2.43, O at 2.46, O at 2.50, Li at 3.73 Å"}], "unpaired_electrons_tried_in_either_method": [1], "starts": {"HSE06": 1, "r²SCAN": 21}, "largest_force_ev_per_angstrom": 0.038, "relaxed_positions_of_atoms_that_moved_over_0.15_angstrom": {"La2": [9.6, 11.8, 7.86], "La4": [1.69, 3.16, 6.8], "La7": [7.73, 1.61, 11.43], "La8": [10.89, 0.86, 5.31], "La11": [1.51, 0.2, 9.53], "La16": [9.79, 9.21, 5.13], "La17": [0.88, 4.09, 10.41], "La21": [7.82, 12.22, 4.74], "La29": [4.49, 4.51, 10.65], "La37": [10.42, 2.58, 8.37], "La39": [3.65, 0.01, 6.07], "O45": [12.28, 3.65, 2.11], "O54": [2.74, 3.85, -0.59], "O55": [0.23, 11.33, 8.28], "O56": [11.92, 2.92, 5.09], "O57": [4.22, 6.06, 12.46], "O58": [7.81, 9.99, 4.12], "O62": [9.64, 5.03, 11.31], "O63": [5.69, 3.79, 8.68], "O70": [7.02, 7.27, 6.64], "O71": [12.81, 14.21, 6.95], "O73": [5.69, 9.55, 8.98], "O80": [9.03, 1.08, 6.88], "O83": [5.91, 0.23, 7.11], "O84": [6.65, 6.47, 9.49], "O88": [8.99, 0.55, 3.97], "O93": [0.94, -0.6, 11.73], "O95": [8.35, 2.48, 9.41], "O97": [8.34, 10.21, 6.83], "O99": [5.16, 11.19, 4.01], "O104": [2.75, 3.85, 8.94], "Li106": [4.14, 2.76, 8.54]}}]}